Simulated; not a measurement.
{"series": "Nb on Ga's site in different crystals", "what_changes": "the host, in order of its band gap", "about": "These values are gathered from the members' own records, and the series may have further members that aren't given here. A pair of members is compared in the methods that have both. The methods disagree on it if two put it in opposite orders, each by more than any stated margin, and it's otherwise too close to tell if one is within that margin. Signs are counted likewise. A percentage is null where the mean size is within the margin. Agreement between methods doesn't show that they're right.", "quantities": [{"quantity": "the donor level, at which it stops being positive, in eV below the conduction-band bottom", "methods_and_checks": ["Each member is one guest atom in a supercell at one k-point, corrected for the cell's size, and usually by a larger cell in r²SCAN, which in narrow gaps has four. With VASP its structures were searched for in PBEsol and relaxed in r²SCAN, with rVV10 where that is named. The hybrids HSE06 and DD-RSH-CAM, in our DFT code, start mainly from those and from each other's, and r²SCAN's levels are set against HSE06's band edges, so the three aren't independent. Spin–orbit coupling is left out. Where an element has several sites, members may be on different ones. A value that isn't settled is left out, and the members' own records have further doubts. On 104 measured levels r²SCAN was 14% of the gap off on average, which passed our mark. It missed on 3d metals on a site and in Ge. On 105 measured levels HSE06 was 13% of the gap off on average, which passed our mark. It missed on 3d metals on a site, on interstitials and in Ge. On 98 measured levels DD-RSH-CAM was 16% of the gap off on average, which passed our mark. It missed on 3d metals on a site, on interstitials, in Ge, on single acceptors, on interstitial hydrogen and on 3d metals. The tests of the method as it's run here weren't blind: the calculation, and our rules for which values count, were refined after results on those cases had been seen, though nothing was fitted to them. In earlier blind tests against measurement, all three passed our mark on hydrogen and missed it on single donors, and r²SCAN passed it on 3d metals and missed it on single acceptors. A level in the gap is never negative, so the tally of signs says nothing here."], "members": [{"member": "GaSb (F-43m)", "note": "None was found in each method."}, {"member": "GaAlSb2 (P-4m2)", "note": "None was found in HSE06 and DD-RSH-CAM.", "r²SCAN+rVV10": 1.01}, {"member": "GaAs (F-43m)", "r²SCAN": 1.06, "HSE06": 1.09, "DD-RSH-CAM": 1.3}, {"member": "Ga7AlAs8 (F-43m)", "r²SCAN": 1.13, "HSE06": 1.15, "DD-RSH-CAM": 1.36}, {"member": "Ga3AlAs4 (P-43m)", "r²SCAN": 1.22, "HSE06": 1.26, "DD-RSH-CAM": 1.49}, {"member": "GaAlAs2 (P-4m2)", "r²SCAN": 1.28, "HSE06": 1.34, "DD-RSH-CAM": 1.51}, {"member": "ZnInGaO4 (R3m)", "note": "A hydrogen-like model gives it in HSE06. It isn't settled in r²SCAN and DD-RSH-CAM.", "HSE06": 0.03}, {"member": "GaP (F-43m)", "r²SCAN": 1.71, "HSE06": 1.74, "DD-RSH-CAM": 1.74}, {"member": "Ga3AlP4 (P-43m)", "r²SCAN": 1.54, "HSE06": 1.59, "DD-RSH-CAM": 1.64}, {"member": "GaAl3P4 (P-43m)", "r²SCAN": 1.32, "HSE06": 1.4, "DD-RSH-CAM": 1.51}, {"member": "GaN (P6_3mc)", "r²SCAN": 0.12, "HSE06": 0.17, "DD-RSH-CAM": 0.24}, {"member": "Ga2O3 (C2/m)", "note": "It isn't settled in r²SCAN and HSE06.", "DD-RSH-CAM": 0.37}, {"member": "Ga2O3 (R-3c)", "note": "None is counted, though there may be one, in r²SCAN.", "HSE06": 0.03, "DD-RSH-CAM": 0.52}, {"member": "GaAl7N8 (Cm)", "r²SCAN": 1.62, "HSE06": 1.73, "DD-RSH-CAM": 1.98}], "agreement": {"margin": 0.05, "all methods": {"on_each_member's_sign": {"agree": 9, "disagree": 0, "too_close_to_tell": 1}, "on_each_pair's_order": {"agree": 40, "disagree": 2, "too_close_to_tell": 3}}, "DD-RSH-CAM against HSE06": {"on_each_member's_sign": {"agree": 9, "disagree": 0, "too_close_to_tell": 1}, "on_each_pair's_order": {"agree": 40, "disagree": 1, "too_close_to_tell": 4}, "mean_difference": 0.179, "mean_absolute_difference_as_percent_of_the_mean_size": 15.6, "mean_absolute_difference_in_changes_between_members_as_percent_of_their_mean_size": 23.4}, "r²SCAN against HSE06": {"on_each_member's_sign": {"agree": 9, "disagree": 0}, "on_each_pair's_order": {"agree": 34, "disagree": 0, "too_close_to_tell": 2}, "mean_difference": -0.0522, "mean_absolute_difference_as_percent_of_the_mean_size": 4.1, "mean_absolute_difference_in_changes_between_members_as_percent_of_their_mean_size": 6.3}}}, {"quantity": "the acceptor level, at which it turns negative, in eV above the valence-band top", "methods_and_checks": ["Each member is one guest atom in a supercell at one k-point, corrected for the cell's size, and usually by a larger cell in r²SCAN, which in narrow gaps has four. With VASP its structures were searched for in PBEsol and relaxed in r²SCAN, with rVV10 where that is named. The hybrids HSE06 and DD-RSH-CAM, in our DFT code, start mainly from those and from each other's, and r²SCAN's levels are set against HSE06's band edges, so the three aren't independent. Spin–orbit coupling is left out. Where an element has several sites, members may be on different ones. A value that isn't settled is left out, and the members' own records have further doubts. On 104 measured levels r²SCAN was 14% of the gap off on average, which passed our mark. It missed on 3d metals on a site and in Ge. On 105 measured levels HSE06 was 13% of the gap off on average, which passed our mark. It missed on 3d metals on a site, on interstitials and in Ge. On 98 measured levels DD-RSH-CAM was 16% of the gap off on average, which passed our mark. It missed on 3d metals on a site, on interstitials, in Ge, on single acceptors, on interstitial hydrogen and on 3d metals. The tests of the method as it's run here weren't blind: the calculation, and our rules for which values count, were refined after results on those cases had been seen, though nothing was fitted to them. In earlier blind tests against measurement, all three passed our mark on hydrogen and missed it on single donors, and r²SCAN passed it on 3d metals and missed it on single acceptors. A level in the gap is never negative, so the tally of signs says nothing here."], "members": [{"member": "GaSb (F-43m)", "note": "None was found in r²SCAN+rVV10 and HSE06.", "DD-RSH-CAM": 0.75}, {"member": "GaAlSb2 (P-4m2)", "note": "None was found in each method."}, {"member": "GaAs (F-43m)", "note": "None was found in each method."}, {"member": "Ga7AlAs8 (F-43m)", "note": "None was found in each method."}, {"member": "Ga3AlAs4 (P-43m)", "note": "None was found in each method."}, {"member": "GaAlAs2 (P-4m2)", "note": "None was found in r²SCAN and HSE06.", "DD-RSH-CAM": 2.0}, {"member": "ZnInGaO4 (R3m)", "note": "None is counted, though there may be one, in each method."}, {"member": "GaP (F-43m)", "r²SCAN": 2.13, "HSE06": 2.1, "DD-RSH-CAM": 2.17}, {"member": "Ga3AlP4 (P-43m)", "r²SCAN": 2.22, "HSE06": 2.2, "DD-RSH-CAM": 2.27}, {"member": "GaAl3P4 (P-43m)", "note": "None was found in r²SCAN and HSE06.", "DD-RSH-CAM": 2.46}, {"member": "GaN (P6_3mc)", "note": "None is counted, though there may be one, in each method."}, {"member": "Ga2O3 (C2/m)", "note": "None is counted, though there may be one, in each method."}, {"member": "Ga2O3 (R-3c)", "note": "None is counted, though there may be one, in each method."}, {"member": "GaAl7N8 (Cm)", "r²SCAN": 5.07, "HSE06": 5.02, "DD-RSH-CAM": 5.6}], "agreement": {"margin": 0.05, "all methods": {"on_each_member's_sign": {"agree": 3, "disagree": 0}, "on_each_pair's_order": {"agree": 3, "disagree": 0}}, "r²SCAN against DD-RSH-CAM": {"on_each_member's_sign": {"agree": 3, "disagree": 0}, "on_each_pair's_order": {"agree": 3, "disagree": 0}, "mean_difference": -0.207, "mean_absolute_difference_as_percent_of_the_mean_size": 6.2, "mean_absolute_difference_in_changes_between_members_as_percent_of_their_mean_size": 14.3}, "HSE06 against DD-RSH-CAM": {"on_each_member's_sign": {"agree": 3, "disagree": 0}, "on_each_pair's_order": {"agree": 3, "disagree": 0}, "mean_difference": -0.24, "mean_absolute_difference_as_percent_of_the_mean_size": 7.2, "mean_absolute_difference_in_changes_between_members_as_percent_of_their_mean_size": 14.9}}}, {"quantity": "formation energy from the elements at 0 K, with the Fermi level in mid-gap, in eV", "methods_and_checks": ["The guest comes from its element at 0 K, and any atom that it replaces returns to its own, so no compound limits their chemical potentials. The Fermi level is in the middle of HSE06's gap, and each method has its own lowest charge there. The elements have r²SCAN's structures and magnetic orders in each method, but for weak moments and moves worth under 0.05 eV, and any change that r²SCAN found in a larger supercell is added in each. Unless it's noted otherwise, the r²SCAN and rev-vdW-DF2 values are VASP's, shifted by our DFT code's difference from it on single points in r²SCAN. The HSE06 value comes from the same code and supercells as its levels, with no dispersion forces. The rev-vdW-DF2 value comes from single points in VASP on r²SCAN's structures and spins, at each charge within 0.5 eV of the lowest in r²SCAN. HSE06's and rev-vdW-DF2's formation energies haven't been checked against measurements."], "members": [{"member": "GaSb (F-43m)", "note": "HSE06's value rests on elemental Nb, and a hybrid is poorly suited to a metal with partly filled d bands.", "r²SCAN+rVV10": 2.1, "HSE06": 2.14, "rev-vdW-DF2": 2.49}, {"member": "GaAlSb2 (P-4m2)", "note": "HSE06's value rests on elemental Nb, and a hybrid is poorly suited to a metal with partly filled d bands.", "r²SCAN+rVV10": 2.1, "HSE06": 2.12, "rev-vdW-DF2": 2.5}, {"member": "GaAs (F-43m)", "note": "HSE06's value rests on elemental Nb, and a hybrid is poorly suited to a metal with partly filled d bands.", "r²SCAN": 1.69, "HSE06": 1.76, "rev-vdW-DF2": 2.13}, {"member": "Ga7AlAs8 (F-43m)", "note": "HSE06's value rests on elemental Nb, and a hybrid is poorly suited to a metal with partly filled d bands.", "r²SCAN": 1.68, "HSE06": 1.74, "rev-vdW-DF2": 2.1}, {"member": "Ga3AlAs4 (P-43m)", "note": "HSE06's value rests on elemental Nb, and a hybrid is poorly suited to a metal with partly filled d bands.", "r²SCAN": 1.71, "HSE06": 1.74, "rev-vdW-DF2": 2.19}, {"member": "GaAlAs2 (P-4m2)", "note": "HSE06's value rests on elemental Nb, and a hybrid is poorly suited to a metal with partly filled d bands.", "r²SCAN": 1.73, "HSE06": 1.77, "rev-vdW-DF2": 2.18}, {"member": "ZnInGaO4 (R3m)", "note": "HSE06's value rests on elemental Nb, and a hybrid is poorly suited to a metal with partly filled d bands.", "r²SCAN": -3.26, "HSE06": -3.27, "rev-vdW-DF2": -3.13}, {"member": "GaP (F-43m)", "note": "HSE06's value rests on elemental Nb, and a hybrid is poorly suited to a metal with partly filled d bands.", "r²SCAN": 1.47, "HSE06": 1.52, "rev-vdW-DF2": 1.83}, {"member": "Ga3AlP4 (P-43m)", "note": "HSE06's value rests on elemental Nb, and a hybrid is poorly suited to a metal with partly filled d bands.", "r²SCAN": 1.62, "HSE06": 1.63, "rev-vdW-DF2": 2.01}, {"member": "GaAl3P4 (P-43m)", "note": "HSE06's value rests on elemental Nb, and a hybrid is poorly suited to a metal with partly filled d bands.", "r²SCAN": 1.67, "HSE06": 1.66, "rev-vdW-DF2": 2.09}, {"member": "GaN (P6_3mc)", "note": "HSE06's value rests on elemental Nb, and a hybrid is poorly suited to a metal with partly filled d bands.", "r²SCAN": -0.41, "HSE06": -0.36, "rev-vdW-DF2": -0.18}, {"member": "Ga2O3 (C2/m)", "note": "HSE06's value rests on elemental Nb, and a hybrid is poorly suited to a metal with partly filled d bands.", "r²SCAN": -2.98, "HSE06": -3.0, "rev-vdW-DF2": -2.88}, {"member": "Ga2O3 (R-3c)", "note": "HSE06's value rests on elemental Nb, and a hybrid is poorly suited to a metal with partly filled d bands.", "r²SCAN": -3.08, "HSE06": -3.09, "rev-vdW-DF2": -2.97}, {"member": "GaAl7N8 (Cm)", "note": "HSE06's value rests on elemental Nb, and a hybrid is poorly suited to a metal with partly filled d bands.", "r²SCAN": 0.92, "HSE06": 1.04, "rev-vdW-DF2": 1.09}], "agreement": {"margin": 0.1, "all methods": {"on_each_member's_sign": {"agree": 14, "disagree": 0}, "on_each_pair's_order": {"agree": 75, "disagree": 0, "too_close_to_tell": 16}}, "rev-vdW-DF2 against HSE06": {"on_each_member's_sign": {"agree": 14, "disagree": 0}, "on_each_pair's_order": {"agree": 77, "disagree": 0, "too_close_to_tell": 14}, "mean_difference": 0.289, "mean_absolute_difference_as_percent_of_the_mean_size": 15.1, "mean_absolute_difference_in_changes_between_members_as_percent_of_their_mean_size": 7.4}, "r²SCAN against HSE06": {"on_each_member's_sign": {"agree": 12, "disagree": 0}, "on_each_pair's_order": {"agree": 51, "disagree": 0, "too_close_to_tell": 15}, "mean_difference": -0.0317, "mean_absolute_difference_as_percent_of_the_mean_size": 2.1, "mean_absolute_difference_in_changes_between_members_as_percent_of_their_mean_size": 2.2}, "r²SCAN+rVV10 against HSE06": {"on_each_member's_sign": {"agree": 2, "disagree": 0}, "on_each_pair's_order": {"agree": 0, "disagree": 0, "too_close_to_tell": 1}, "mean_difference": -0.03, "mean_absolute_difference_as_percent_of_the_mean_size": 1.4, "mean_absolute_difference_in_changes_between_members_as_percent_of_their_mean_size": null}}}]}